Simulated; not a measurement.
{"formula": "V2IBr3", "space_group": "C2/m", "property": "orbital make-up of the electronic states", "method": {"name": "r²SCAN+U+rVV10 (U = 1 eV on V), with Löwdin's projections of the states", "program": "our DFT code", "known_error": "In our tests on eleven compounds of Cr to Ni, VASP's U, which acts on other orbitals than our DFT code's, gave the d states 1 to 9 points more of the valence edge, in one made the lowest empty state another band's, and moved the d states' centre up by up to 0.4 eV and the anion's p down by up to 0.6 in the five where those were compared, while another choice of orbitals often changes a share by 10 to 60% of itself."}, "notes": ["Our DFT code projects the states on free atoms' orbitals, made orthogonal by Löwdin's method, and our own script averages over energy, so counts and shares are approximate.", "A shell's centre is the mean energy of the middle 80% of its filled states, over all its element's atoms, and its marks are the means around their 10% and 90% points. Its count includes its share of the bonds, so a formally empty shell has one too.", "Energies are from the valence-band top, and states are counted down to −17 eV. A shell may have gaps between its marks, so its centre is a mean and needn't be a level. Weight in a distant band can pull a mark far out, and the centre too.", "The U lowers the filled states of the shell that it acts on and raises the empty ones, so these figures depend on its size.", "The shares of the highest filled and the lowest empty state are means over any states that are degenerate with them. Those within 0.3 eV can differ, since a flatter band nearby can outweigh that state.", "The rest of the states lies in shells that aren't named, such as most elements' outer s, or in no orbital, as between the atoms. Most metals' empty p shells aren't projected on, so their neighbours' counts and shares take in part of that weight.", "These states are calculated without spin–orbit coupling, which would split Br 4p and I 5p.", "The remaining notes are on the crystal's structure and ground state.", "In our tests on five chlorides and bromides, the gap in r²SCAN with a U was up to 1.5 eV too narrow.", "r²SCAN+U+rVV10 can choose the wrong magnetic order, or give one to a crystal that really has none."], "structure": {"cell": {"a": 16.692, "b": 3.892, "c": 13.172, "beta": 128.52}, "sites": [["V", "4i", 0.248, 0, 0.1227], ["V", "4i", 0.2507, 0, 0.6225], ["I", "4i", 0.1173, 0, 0.1906], ["Br", "4i", 0.1398, 0, 0.7053], ["Br", "4i", 0.3644, 0, 0.544], ["Br", "4i", 0.3632, 0, 0.0497]], "relaxed_in": "r²SCAN+U+rVV10 (U = 1 eV on V)", "starting_structure": "a guess, made by putting other elements into another crystal's structure, and relaxing or resizing it with learned potentials"}, "values": {"filled_shells": {"V 3d": {"electrons_per_atom": 3.7, "centre_eV": -0.89, "lower_mark_eV": -3.6, "upper_mark_eV": -0.1}, "I 5p": {"electrons_per_atom": 5.4, "centre_eV": -2.54, "lower_mark_eV": -4.4, "upper_mark_eV": -1.3}, "Br 4p": {"electrons_per_atom": 5.5, "centre_eV": -3.32, "lower_mark_eV": -4.6, "upper_mark_eV": -2.0}}, "shares_within_0.3_eV_of_the_valence_band_top_percent": {"V 3d": 85, "Br 4p": 9, "I 5p": 5, "the rest": 1}, "shares_within_0.3_eV_of_the_conduction_band_bottom_percent": {"V 3d": 80, "Br 4p": 10, "I 5p": 4, "the rest": 6}, "shares_of_the_highest_filled_state_percent": {"V 3d": 80, "Br 4p": 13, "I 5p": 7, "the rest": 1}, "shares_of_the_lowest_empty_state_percent": {"V 3d": 81, "Br 4p": 6, "I 5p": 6, "the rest": 7}}, "ground_state": {"method": "r²SCAN+U+rVV10", "program": "our DFT code", "energy_above_hull_meV_per_atom": 14, "magnetic_order": "antiferromagnetic"}, "run_times": {"this_property": ["Our DFT code, r²SCAN+U+rVV10 single point with density of states (12 atoms, 7×7×7 k-mesh, 15×15×15 k-mesh for the density of states, spin-polarised): 7.6 min on 16 vCPUs (AMD EPYC)."]}}